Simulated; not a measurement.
{"formula": "SnCl2", "space_group": "Pnma", "property": "relaxed structure and ground state", "method": {"name": "BEEF-vdW", "program": "VASP 6.6.1", "in_general": "The crystal is relaxed with density functional theory in VASP, a plane-wave PAW code, using BEEF-vdW, a nonlocal van der Waals functional that was trained on molecules, solids and surfaces, with spin. DFT starts from a learned potential's guess (PET-MAD or PET-OMat) where that lies near the starting structure, and from the starting structure too where the guess goes far. A few collinear magnetic orders are tried wherever a moment survives, and the relaxation keeps the starting symmetry unless such an order lowers it. All this is at 0 K, for perfectly ordered crystals, without zero-point energy, spin–orbit coupling or a Hubbard U. VASP gives the energies, forces and stresses, and our own optimiser moves the atoms and the cell, with the stress corrected for the finite cutoff."}, "values": {"volume_Å3_per_atom": 31.05, "density_g_per_cm3": 3.38, "formation_energy_eV_per_atom": -1.181, "band_gap_eV": 3.23, "least_direct_gap_eV": 3.3, "magnetic_order": "none"}, "structure": {"cell": {"a": 8.381, "b": 4.362, "c": 10.191}, "sites": [["Sn", "4c", 0.2233, 0.25, 0.0491], ["Cl", "4c", 0.0154, 0.25, 0.8565], ["Cl", "4c", 0.1484, 0.25, 0.4171]], "relaxed_in": "BEEF-vdW", "starting_structure": "a measured one from the Crystallography Open Database", "before_relaxation": {"space_group": "Pnma", "cell": {"a": 7.793, "b": 4.43, "c": 9.207}, "sites": [["Sn", "4c", 0.231, 0.25, 0.074], ["Cl", "4c", 0.022, 0.25, 0.845], ["Cl", "4c", 0.144, 0.25, 0.425]]}}, "measured": ["Measured at an unlisted temperature: a = 7.793 Å, b = 4.430 Å and c = 9.207 Å (Acta Crystallographica 14, 1002, 1961; COD 2310517). The relaxed volume is 17.2% larger. In the measured cell, the relaxed fractional coordinates put every atom within 0.24 Å of its measured place."], "notes_on_the_results": {"notes": ["Relaxed SnCl₂: space group Pnma, 12 atoms in the primitive cell, 31.05 Å³ per atom, 3.38 g/cm³", "Neighbours: Sn has 5 Cl (1 at 2.62, 2 at 2.78 and 2 at 3.11 Å) [1 more Cl at 3.58 Å]. Cl1 has 3 Sn (1 at 2.62 and 2 at 3.11 Å). Cl2 has 2 Sn at 2.78 Å (103° apart).", "The strongest bonds, judged by their lengths, form chains, and the shortest contact between those is Sn–Cl at 3.11 Å.", "Formation energy: −1.181 eV per atom, from grey Sn (space group Fd-3m) and Cl₂ molecules.", "Magnetism: no moments survive from a start with parallel spins.", "Band gap (BEEF-vdW): 3.23 eV, indirect, from a point near k = (0, 0.22, 0) to the zone-boundary point k = (0.5, 0, 0.5). The least direct gap is 3.30 eV, at a point near k = (0.42, 0, 0.24). Here k is in the reciprocal axes of the conventional cell."]}, "run_times": {"this_calculation": ["VASP, BEEF-vdW single point (12 atoms, 16 k-points, spin-polarised, light settings): 73 s on 16 vCPUs (AMD EPYC).", "The learned potential PET-OMat, finite-difference Hessian to precondition DFT's relaxation, 2 runs (12 atoms): 10 s each on 4 vCPUs (AMD EPYC).", "VASP, BEEF-vdW relaxation, 2 runs (12 atoms): 3.5 min (60 k-points, 3 steps) and 6.7 min (16 k-points, 5 steps) on 16 vCPUs.", "VASP, BEEF-vdW single point with band energies (12 atoms, 36 k-points, bands at 103 k-points): 3.7 min on 16 vCPUs (AMD EPYC).", "Together these used 4.1 vCPU-hours."]}}